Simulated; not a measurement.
{"formula": "Sr2La2CoFeO8", "space_group": "Pm", "property": "magnetic ground state among collinear orders", "method": {"name": "r²SCAN+U (U = 2.3 eV on Co and 2.5 eV on Fe)", "program": "dft", "known_error": "On oxides and halides with a U in our tests, it told rightly whether a magnet has a net moment or is an antiferromagnet in 158 of 184, missed measured ordered moments by 0.3 μB on average, and gave an order to 10 of 11 that really have none. Its competing phases and elements may have used one too. Put on one zero, their energies agreed within 0.13 meV per atom in nine of ten, but about one magnetic run in fifty ended in another state."}, "notes": ["The moments are spins alone, and a site's is that within a sphere whose radius is about 0.4 of its atom's shortest bond.", "A label such as O1 counts that element's sites, in the structure's order.", "In our tests on oxides, the gap in r²SCAN with a U missed measured ones by 0.5 eV on average, and was about as often too wide as too narrow.", "With a U, an order of the d orbitals can distort a crystal far more than it really does."], "caution": "Some of these results are doubtful; see the notes after them.", "values": {"magnetic_order": "antiferromagnetic", "kind_of_order_is_decided_in_this_method": true, "net_moment_μB_per_formula_unit": 0.0, "site_moments_μB": {"Co": [2.01, -2.01], "Fe": [3.79, -3.79], "O1": [0.1, -0.1], "O2": [0.06, -0.06], "O3": [0.12, -0.12], "O4": [0.05, -0.05], "O5": [0.07, -0.07], "O6": [0.07, -0.07]}, "list_of_orders": [{"order": "the ground state's order (spins opposed in none of the Co–Fe pairs at 3.82 Å, none of the Co–Co pairs at 5.40 Å and all of the Co–Fe pairs at 6.88 Å)", "energy_meV_per_magnetic_atom": -1.6}, {"order": "parallel spins", "energy_meV_per_magnetic_atom": 0}, {"order": "spins opposed in 1/4 of the Co–Fe pairs at 3.82 Å, half of the Co–Co pairs at 5.40 Å and 1/4 of the Co–Fe pairs at 6.88 Å", "energy_meV_per_magnetic_atom": 14.4}, {"order": "Co opposed to Fe (spins opposed in all of the Co–Fe pairs at 3.82 Å, none of the Co–Co pairs at 5.40 Å and all of the Co–Fe pairs at 6.88 Å) (1.6 μB on Co)", "energy_meV_per_magnetic_atom": 115}]}, "structure": {"cell": {"a": 5.401, "b": 5.386, "c": 6.97, "beta": 112.72}, "sites": [["Sr", "1a", 0, 0, 0], ["Sr", "1b", 0.209, 0.5, 0.4233], ["La", "1a", 0.6993, 0, 0.4293], ["La", "1b", 0.4928, 0.5, 0.9924], ["Co", "1a", 0.35, 0, 0.7044], ["Fe", "1b", 0.8587, 0.5, 0.72], ["O", "1a", 0.2093, 0, 0.3756], ["O", "1a", 0.5338, 0, 0.0697], ["O", "1b", 0.0218, 0.5, 0.0341], ["O", "1b", 0.6791, 0.5, 0.3655], ["O", "2c", 0.1052, 0.2474, 0.7089], ["O", "2c", 0.6023, 0.25, 0.7163]], "relaxed_in": "r²SCAN+U (U = 2.3 eV on Co and 2.5 eV on Fe)", "starting_structure": "a calculated one from the Materials Project"}, "ground_state": {"method": "r²SCAN+U", "program": "dft", "energy_above_hull_meV_per_atom": 20}, "notes_on_the_results": {"notes": ["By their coarse meshes of k-points, the list's energies can be several meV off.", "The crystal's relaxation began in space group Amm2 with 14 atoms in the primitive cell, and didn't keep that symmetry.", "Another structure of this formula, one from the Materials Project in space group Amm2, lies 19 meV per atom below the crystal.", "Spins are parallel out to 5.40 Å, and opposed in all of the Co–Fe pairs at 6.88 Å and in all of the Co–Co pairs at 6.97 Å. The spins form alternating (001) layers, 6.4 Å apart. The pairs that O bridges at over 140° are Co–O–Fe at 3.82 Å (178 to 179°), all parallel.", "This is the lowest state found from 14 collinear starts. The list's distances and energies, per Co or Fe atom, are from rougher runs with fewer k-points, on the structure relaxed from parallel spins. With the full k-points, and relaxed only where that promised a gain, this state lies 1.6 meV per Co or Fe atom below parallel spins. Relaxing this order promised next to no gain, so its structure is the one to which the parallel start relaxed. The list leaves out further states, from +29 up.", "The electrons with a U may settle in several states, and this is the lowest that a search found in this cell. The orbitals with a U have less symmetry than the starting structure, and the atoms were free to follow. A run that starts from free atoms' orbitals, with high parallel spins, ends instead in a metal. That lies 24 meV per atom above the lowest state that a search of the orbitals finds, with both on a starting guess that a learned potential had relaxed and DFT hadn't."]}}